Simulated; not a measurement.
{"step": "H in the O vacancy + H on a nearby anion → the vacancy + H₂, in a cell of charge +2", "site": "a vacancy of O", "place": "0.1 Å into the amorphous InGaZn₄O₇ from interface 2, amorphous InGaZn₄O₇ over amorphous HfO₂", "stack": "amorphous HfO₂ on amorphous InGaZn₄O₇", "series": ["the reactions of one O vacancy (at O188, a vacancy of O) in a stack of amorphous HfO₂ on amorphous InGaZn₄O₇, by the reagent", "the step H in the O vacancy + H on a nearby anion → the vacancy + H₂, in a cell of charge +2, at the O vacancy of amorphous HfO₂ in a stack of amorphous HfO₂ on amorphous InGaZn₄O₇, by its depth at interface 2, amorphous InGaZn₄O₇ over amorphous HfO₂"], "model": "The clean cell has 263 atoms and is 11.0 × 11.0 Å in the plane. It repeats 14 Å of amorphous InGaZn₄O₇ and 12 Å of amorphous HfO₂, with no vacuum. The periodic stack has 14 Å of amorphous InGaZn₄O₇ and 12 Å of amorphous HfO₂, with two abrupt interfaces and no hydrogen. Both glasses were melted and quenched together, with walls to keep their cations from mixing, on the learned potential NEP89, and then annealed on the learned potential PET-MAD, while a restraint kept the layers from polarising along the normal. This one was chosen from 10 that r²SCAN relaxed, by their energies, gaps, built-in fields and odd coordinations. r²SCAN aged it by keeping whichever of 560 local disturbances lowered it, and relaxed its atoms and its period at a fixed area. It is one model of many possible local structures.", "method": "Plane-wave PAW DFT in our DFT code, with waves that fade out about a cutoff of 510 eV and end at 561, the one k-point (¼, ¼, ¼) and 0.01 eV of Gaussian smearing. A model of springs sketched routes for this step, with its possible partners and the sides from which they meet. A learned potential followed those, and proposed 4 routes. The meta-GGA r²SCAN took a single point at each one's top, and relaxed the ends of each, with all atoms free in a fixed lattice. It ran a climbing-image nudged elastic band of five inner images on 1 of them. The screened hybrid HSE06 then relaxed that route's ends and band again. The values in the double range-separated hybrid HISS are single points on HSE06's structures. A charge's periodic images are removed by this study's own solution of Komsa and Pasquarello's model for layered dielectrics. A band edge is the bulk's in the same functional, lined up by the potential in its layer. Every functional's start, top and end were solved with a search for lower electronic states. This is one step at one site of one model, and another mechanism can be lower. The energies have no vibrations, tunnelling or temperature.", "known_errors": "Against 10 measured activation energies of H₂'s reaction with dangling bonds and of the H's loss, with zero-point terms, HSE06 was 0.35 eV off on average (16% of their size). That missed our marks, but beat predicting no change between like cases. The others' mean misses were: HISS 0.36 eV (17%), r²SCAN 0.39 eV (18%). At the Si and Ge of a channel, its barriers counted from H₂ in the gas were on average 0.33 eV too low (21%), and its energies to free an H atom 0.48 eV too high (18%). Some of the measured barriers count from H₂ dissolved in the oxide, which could move that first error by 0.1 eV (6%) either way. Those are all in Si, SiGe, SiC or SiO₂, and no other material's, passivant's or step's energy was checked. In 162 cases drawn at random, a wider search from another seed found a top over 0.1 eV lower in r²SCAN for 11, by up to 1.05 eV (65% of its barrier). In 124 cases, VASP's r²SCAN barrier on the same structures differed by 0.01 eV on average (0.9%).", "conventions": "The reaction energy is the end's less the start's. Each is this route's own local minimum, with the reactants or the products side by side, and their lowest form can lie well under it. Atoms keep their numbers in the clean stack, but for added ones and the site's own H, which follow those, and z runs across the layers. Each near atom is given in one periodic image, so a bond may cross the cell's edge. An IAO charge is an atom's charge in our DFT code's intrinsic atomic orbitals. This thin cell's gap is wider than the bulk's, so it can hold a carrier on atoms that it would leave in a thick layer.", "bonds_in_HSE06": {"broken": ["Zn51–O110", "Hf180–H264", "O197–H265"], "formed": ["Zn51–O197", "Zn51–O226", "Hf148–H265", "Hf180–H265", "H264–H265"]}, "barrier_eV": {"HSE06": 1.05, "HISS": 1.13, "r²SCAN": 0.92}, "reverse_barrier_eV": {"HSE06": 0.08, "HISS": 0.12, "r²SCAN": 0.08}, "reaction_energy_eV": {"HSE06": 0.97, "HISS": 1.01, "r²SCAN": 0.84}, "agreement_of_the_functionals": {"spread_of_the_barrier": "0.21 eV, or 20% of HSE06's barrier", "all_give_the_reaction_energy_one_sign": true}, "paths": {"HSE06": {"distance_along_it_angstrom": [0.0, 0.58, 1.26, 1.92, 2.49, 2.95, 3.44], "uncorrected_energy_eV": [0.0, 0.14, 0.28, 0.5, 1.02, 0.97, 0.93], "lengths_angstrom": {"Zn42–H264": [1.99, 2.05, 2.15, 2.27, 2.28, 2.27, 2.3], "Zn51–O110": [2.09, 2.46, 3.14, 3.36, 3.43, 3.47, 3.51], "Zn51–O197": [3.16, 3.03, 2.67, 2.23, 2.15, 2.11, 2.08], "Zn51–O226": [3.17, 2.77, 2.25, 2.21, 2.2, 2.2, 2.19], "Hf148–H264": [2.09, 2.09, 2.1, 2.18, 2.26, 2.28, 2.28], "Hf148–H265": [2.58, 2.51, 2.41, 2.23, 2.17, 2.21, 2.25], "Hf180–H264": [2.0, 2.0, 2.0, 2.02, 2.17, 2.26, 2.37], "Hf180–H265": [3.46, 3.29, 3.02, 2.71, 2.46, 2.37, 2.37], "O197–H265": [0.97, 0.96, 0.97, 1.01, 1.55, 1.87, 2.16], "H264–H265": [1.99, 1.85, 1.61, 1.28, 0.83, 0.78, 0.77]}}, "r²SCAN": {"distance_along_it_angstrom": [0.0, 0.51, 1.05, 1.55, 1.94, 2.52, 3.44], "uncorrected_energy_eV": [0.0, 0.11, 0.24, 0.32, 0.46, 0.88, 0.81], "lengths_angstrom": {"Zn42–H264": [1.96, 2.04, 2.12, 2.21, 2.28, 2.29, 2.31], "Zn51–O110": [2.1, 2.4, 2.97, 3.24, 3.35, 3.42, 3.5], "Zn51–O197": [3.14, 3.04, 2.79, 2.46, 2.24, 2.15, 2.08], "Zn51–O226": [3.14, 2.82, 2.35, 2.22, 2.22, 2.21, 2.2], "Hf148–H264": [2.09, 2.09, 2.09, 2.12, 2.17, 2.27, 2.29], "Hf148–H265": [2.59, 2.53, 2.47, 2.34, 2.23, 2.18, 2.25], "Hf180–H264": [2.0, 1.99, 1.99, 2.01, 2.03, 2.16, 2.36], "Hf180–H265": [3.46, 3.29, 3.12, 2.87, 2.72, 2.46, 2.36], "O197–H265": [0.97, 0.97, 0.97, 0.99, 1.02, 1.55, 2.14], "H264–H265": [1.99, 1.86, 1.73, 1.46, 1.27, 0.83, 0.77]}}}, "hydrogen's_vibrations_in_r²SCAN": {"moving_atoms_with_all_others_held": ["H264", "H265"], "harmonic_modes_per_cm": {"start": [760, 864, 905, 1153, 1432, 3543], "top": [66, 763, 825, 1199, 1387, 3033], "end": [433, 624, 806, 923, 1015, 3975]}, "note": "The top's unstable mode needs atoms that are held here, so it isn't among these, and the top's zero-point term keeps a mode too many.", "zero_point_energy_to_add_eV": {"barrier": {"H": -0.086, "D": -0.061}, "reverse_barrier": {"H": -0.031, "D": -0.022}, "reaction_energy": {"H": -0.055, "D": -0.039}}}, "rates": {"about": "Estimates as (kT/h) exp(−barrier/kT), with any zero-point term above, and with no entropy or tunnelling. They are for atoms that already lie as at that end, so the supply of a reactant isn't in them. A barrier under 0.15 eV has none, nor has a path with no top between its ends, or an end that is held or that lies over a dip. The isotope ratio is from the harmonic partition functions of the modes above. An error of 0.1 eV is a factor of 18 at 125 °C, and of 6 at 400 °C.", "forward at 125 °C": {"log10_per_second": {"HSE06": 0.7, "HISS": -0.3, "r²SCAN": 2.4}, "spread_in_decades": 2.7, "rate_over_that_with_D_for_every_moving_H": 1.6}, "forward at 400 °C": {"log10_per_second": {"HSE06": 5.9, "HISS": 5.3, "r²SCAN": 6.9}, "spread_in_decades": 1.6, "rate_over_that_with_D_for_every_moving_H": 1.3}}, "electrons_in_HSE06": {"gap of amorphous InGaZn₄O₇, eV": 2.47, "start": {"iao_charges": {"H264": -0.39, "H265": 0.35, "Hf180": 1.42, "Zn42": 1.47, "Hf148": 1.45, "O197": -0.87}}, "top": {"iao_charges": {"H264": -0.1, "H265": 0.14, "Hf180": 1.46, "Zn42": 1.46, "Hf148": 1.46, "O197": -1.07}}, "end": {"iao_charges": {"H264": 0.07, "H265": 0.02, "Hf180": 1.48, "Zn42": 1.46, "Hf148": 1.47, "O197": -1.1}}}, "ends_in_HSE06": {"start": [{"atom": "H264", "bonds_angstrom": {"Hf180": 2.0, "Hf148": 2.09}, "bond_angles_degrees": [113.8]}, {"atom": "H265", "bonds_angstrom": {"O197": 0.966}}, {"atom": "Hf180", "bonds_angstrom": {"O141": 1.98, "H264": 2.0, "O119": 2.104, "O259": 2.115, "O253": 2.126, "O88": 2.172, "O214": 2.429}}, {"atom": "Zn42", "bonds_angstrom": {"O198": 1.873, "O259": 1.977, "O193": 2.007}, "bond_angles_degrees": [87.3, 127.0, 145.3]}, {"atom": "Hf148", "bonds_angstrom": {"O209": 2.037, "O263": 2.062, "O214": 2.081, "H264": 2.09, "O226": 2.136, "O207": 2.155, "O197": 2.37}}, {"atom": "O197", "bonds_angstrom": {"H265": 0.966, "Zn58": 2.071, "In18": 2.163, "Hf148": 2.37}, "bond_angles_degrees": [89.0, 91.2, 102.3, 106.1, 114.0, 148.2]}], "end": [{"atom": "H264", "bonds_angstrom": {"H265": 0.768}}, {"atom": "H265", "bonds_angstrom": {"H264": 0.768, "Hf148": 2.246, "Hf180": 2.366}, "bond_angles_degrees": [81.3, 82.9, 101.8]}, {"atom": "Hf180", "bonds_angstrom": {"O141": 1.98, "O119": 2.092, "O88": 2.11, "O253": 2.114, "O259": 2.116, "O214": 2.239, "H265": 2.366}}, {"atom": "Zn42", "bonds_angstrom": {"O198": 1.871, "O193": 1.979, "O259": 2.034}, "bond_angles_degrees": [86.3, 128.6, 129.5]}, {"atom": "Hf148", "bonds_angstrom": {"O263": 2.014, "O209": 2.073, "O214": 2.073, "O226": 2.157, "O207": 2.178, "O197": 2.215, "H265": 2.246}}, {"atom": "O197", "bonds_angstrom": {"Zn58": 1.994, "Zn51": 2.082, "In18": 2.154, "Hf148": 2.215}, "bond_angles_degrees": [88.0, 91.2, 104.2, 105.6, 110.4, 143.6]}]}, "near_atoms_in_HSE06_angstrom": {"start": {"H265": [0.76, 0.13, 0.86], "H264": [-0.74, 0.19, -0.43], "O197": [1.55, 0.18, 0.31], "Hf148": [0.49, 1.73, -1.14], "Zn51": [0.36, 0.25, 3.24], "Hf180": [-1.03, -1.29, -1.74], "O214": [0.74, 0.18, -2.52], "O226": [0.2, 2.36, 0.87], "O193": [-0.84, -0.79, 2.26], "O259": [-1.97, -1.95, 0.03], "Zn42": [-2.18, -0.18, 0.89], "Zn58": [2.4, -1.69, 0.57], "Zn61": [-0.62, -2.56, 1.4], "O209": [-1.39, 2.48, -1.38], "O141": [0.57, -2.46, -1.82], "O253": [-2.77, -0.08, -1.87], "Zn38": [-1.62, 2.44, 1.59], "In18": [2.74, 1.81, 1.1], "O198": [-3.16, 1.41, 0.91], "O263": [2.27, 2.7, -0.82], "O120": [3.17, -1.62, -1.19], "O252": [1.97, 1.29, 3.13], "O207": [0.7, 2.97, -2.89], "O223": [3.42, -1.41, 2.19], "Hf179": [-3.24, 1.9, -2.13], "O119": [-1.48, -1.3, -3.79], "O88": [-2.49, -2.82, -2.24], "Zn30": [0.84, 4.2, 0.85], "O257": [4.56, 0.92, 0.38], "O204": [-2.84, -0.2, 4.03], "Hf152": [-3.51, -0.84, -3.65], "O244": [-5.01, -1.41, 0.02], "O110": [0.06, -0.98, 4.9]}, "top, those over 0.1 Å from the start": {"H265": [0.0, 0.0, 0.0], "H264": [-0.77, 0.16, -0.26], "O197": [1.47, 0.28, 0.4], "Zn51": [0.38, 0.63, 2.21], "O214": [0.67, 0.12, -2.4], "Zn42": [-2.46, -0.3, 1.2], "Zn58": [2.31, -1.53, 0.6], "O253": [-2.65, -0.06, -1.88], "Zn38": [-1.74, 2.52, 1.55], "In18": [2.83, 1.83, 1.07], "O252": [1.98, 1.39, 3.06], "O223": [3.38, -1.33, 2.23], "O88": [-2.43, -2.88, -2.18], "O110": [0.0, -1.15, 5.12]}, "end, those over 0.1 Å from the start": {"H265": [-0.63, 0.18, -0.02], "H264": [-1.21, 0.54, -0.37], "O197": [1.48, 0.33, 0.39], "Hf148": [0.6, 1.73, -1.08], "Zn51": [0.41, 0.62, 2.15], "Hf180": [-1.02, -1.39, -1.75], "O214": [0.6, 0.06, -2.3], "O226": [0.1, 2.4, 0.91], "O259": [-1.98, -1.84, 0.08], "Zn42": [-2.49, -0.32, 1.34], "Zn58": [2.28, -1.48, 0.6], "O141": [0.57, -2.57, -1.88], "O253": [-2.66, -0.07, -1.9], "Zn38": [-1.74, 2.52, 1.58], "In18": [2.86, 1.84, 1.07], "O252": [1.99, 1.39, 3.05], "O223": [3.37, -1.32, 2.23], "O119": [-1.47, -1.4, -3.79], "O88": [-2.43, -2.9, -2.17], "O204": [-2.88, -0.21, 3.93], "O110": [0.01, -1.16, 5.15]}}, "run_times": ["r²SCAN relaxation in our DFT code (263 atoms): 108 s on 16 vCPUs (AMD EPYC).", "r²SCAN single point with a search for lower states in our DFT code, 4 runs (263 to 264 atoms): 173 to 268 s each on 32 vCPUs (AMD EPYC).", "sketches of the reaction's routes from a model of springs: 5 s on 2 vCPUs (AMD EPYC).", "searches for saddles and their ends with a learned potential, and not DFT (264 atoms): 45 s on one shared H100.", "r²SCAN single point in our DFT code, 4 runs (264 atoms): 78 to 103 s each on 16 vCPUs (AMD EPYC, Intel Xeon).", "r²SCAN relaxation of a reaction's end in our DFT code, 8 runs (264 atoms): 125 to 375 s each on 16 vCPUs (AMD EPYC, Intel Xeon).", "r²SCAN elastic band in our DFT code (264 atoms): 705 s on 32 vCPUs (AMD EPYC).", "HSE06 relaxation in our DFT code (263 atoms): 42 s on one H200.", "HSE06 single point with a search for lower states in our DFT code (263 atoms): 1,211 s on 32 vCPUs (AMD EPYC).", "HSE06 relaxation of a reaction's end in our DFT code, 2 runs (264 atoms): 24 to 27 s each on one H200.", "HSE06 elastic band in our DFT code (264 atoms): 165 s on one H200.", "HSE06 single point with a search for lower states in our DFT code, 3 runs (264 atoms): 63 to 70 s each on one H200.", "HISS single point with a search for lower states in our DFT code, 3 runs (264 atoms): 77 to 84 s each on one H200.", "HISS single point with a search for lower states in our DFT code (263 atoms): 1,617 s on 32 vCPUs (AMD EPYC).", "r²SCAN displacements of hydrogen in our DFT code, 3 runs (264 atoms): 842 to 1,626 s each on 16 vCPUs (Intel Xeon)."]}